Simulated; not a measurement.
{"reaction": "[Sc(H₂O)₇]³⁺ + F⁻ ⇌ [ScF(H₂O)₅]²⁺ + 2 H₂O", "what": "Binding of F⁻, to give Sc(III) with 1 × fluoride, at a net charge of +2", "ligand": {"name": "fluoride", "as_a_neutral_molecule": "HF", "SMILES_without_its_movable_protons,_and_with_its_donors_numbered": "[F-:1]"}, "about": "An equilibrium in water at 25 °C and infinite dilution, of the sort that decides what wet etches, cleans and polishes dissolve and keep in solution. A complex here has one central atom, and is given in its lowest form found, with whatever number of bound waters that has. Ions and ligands are crossed to fill series, so many of these species would really precipitate, polymerise or react further, or form too slowly to be seen, and none of that is considered.", "series": ["Binding of F⁻, to give M(III) with 1 × fluoride, at a net charge of +2", "Binding of L, with a charge of −1, to give Sc(III) with 1 × L, at a net charge of +2", "Binding of F⁻, to give Sc(III) with n × fluoride, at a net charge of +3 − n"], "method": {"solvent": "There are two models of the water, both inside a continuum. The fuller one gives each solute 12 explicit outer waters, beyond any that are bound to its centre. The other has no outer waters. The continuum has no hydrogen bonds, and hydrates small or highly charged ions too weakly, so without outer waters a reaction that neutralises charge is often too favourable by many powers of ten.", "structures": "The learned potential OrbMol-v2, with a cheap continuum and corrections from DFT, searched the number of bound waters, the donors, the protons' places, the shape and the conformation. The lowest forms were then relaxed in B3LYP-D4 by PySCF, in C-PCM water with SMD's radii, with def2-SVP on H to F, def2-TZVP on heavier atoms (less the main groups' f functions), and diffuse functions on N, chalcogens and halogens. They were ranked by their free energy in ωB97M-V, the main method, less 8 kJ/mol for each bound water, which is our estimate of its gain from outer waters. The lowest was given outer waters, as were any close second and any likely form with one or two more bound waters, which may last only among outer ones. The lowest of those was then taken, by that method and the potential's vibrations, or by DFT's own where those were in doubt. It's used in every method. The model with no outer waters uses the form from which that cluster was begun, which needn't be its own lowest. Except under its clusters, a species is described below as it is with no outer waters.", "outer_waters": "The learned potential searched about 250 arrangements of the outer waters on that form, and B3LYP-D4 relaxed the whole of the likeliest cluster in which the solute keeps its protons and ligands. Its vibrations are from one-sided differences of DFT's forces, less the potential's estimate of their anharmonic error. A solute X has the chemical potential of X(H₂O)₁₂, less that of (H₂O)₁₂ at a twelfth of the liquid's concentration. One minimum so stands for the liquid's many arrangements. Bound waters may come off as it relaxes, which leaves more than 12 outer ones, and those further ones are subtracted at water's own chemical potential. The solute's conformation isn't searched again among the waters, so it may keep an inner hydrogen bond that they would really open. A free ligand, or an ion with only water's ligands, usually has the mean of two or three independent searches. Any CCSD(T) value with outer waters is ωB97M-V's, plus what CCSD(T) changes in the reaction without them, in which each proton is for this counted as H₃O⁺ less H₂O. There is none if a species has another form among the waters.", "free_energies": "All methods share the terms for nuclear motion: a rigid rotor with B3LYP-D4's unscaled harmonic vibrations, from differences of its forces, with Grimme's free-rotor entropy for modes under about 100 cm⁻¹. Small imaginary wavenumbers, which waters' nearly free turns often give, count as real. The terms include the spin's multiplicity and the symmetry number, which for a complex and its clusters is that of its donors on the nearest ideal polyhedron, halved if it's chiral and its ligand isn't. A linear complex has the whole molecule's, if that is larger. Other forms, conformers and orbital degeneracy aren't counted. Solutes are at 1 mol/L, and water is the pure liquid.", "energies": "Final energies are single points by PySCF, in the def2-TZVPD basis with density fitting, in SMD's continuum of water at 25 °C, with SMD18's radii for Br and I and at least 2 Å for each metal. Elements past Kr have def2's scalar-relativistic core potentials, and there is no other relativity, no spin–orbit coupling and no counterpoise correction. The second continuum is C-PCM, with 1.2 times the van der Waals radii (1.32 Å for H, and at least 2.4 Å for metals) and no surface tensions. The values in a vacuum are on the same structures. There most ions with two or more negative charges don't bind their last electrons, which only the basis holds in. CCSD(T) is a composite estimate of its basis limit in a vacuum, with ωB97M-V's solvation energy added: Hartree–Fock in quadruple zeta, MP2's correlation extrapolated from triple and quadruple zeta (both by PySCF), and Psi4's DLPNO-CCSD(T) less its local MP2 in triple zeta, with its normal cut-offs, but for a tight one on pairs and looser ones on triples. The bases are jun-cc-pV(n+d)Z for H, B to F and Al to Cl, cc-pwCVnZ for the d block, and aug-cc-pwCVnZ less its highest diffuse shell for the heavier p block, with core potentials from Cu on. The d block's outer cores and the heavier p block's d shells are correlated, and other cores are frozen. On 14 small reactions of ours, the local approximation was 0.014 eV (0.6% of their mean size) from canonical CCSD(T) on average, and at most 0.04 eV (3%), and bound every complex a little too weakly.", "water": "With outer waters, a water molecule's chemical potential is the step from (H₂O)₁₂ to (H₂O)₁₃, by the means of about 16 searches of each. Without them, it's that of one molecule in the continuum, at 55.34 mol/L.", "properties": "Charges, spins and Wiberg's bond orders are of ωB97M-V's orbitals in SMD, in intrinsic atomic orbitals that are built on the free atoms' Hartree–Fock orbitals. The frontier levels are that calculation's too, where the lowest empty one is often a diffuse state, and the dipole is about the centre of mass.", "tests": "Of 464 species that were searched again with twice the starts, 13 came out over 14 kJ/mol lower with outer waters, which is 2.5 powers of ten in a constant, and 13 as much higher. The largest fall was 25 kJ/mol. Of 925 searches of outer waters on ions that had several, 1 ended over 25 kJ/mol above their middle one, or the lower of two. Such a stray is left out, but wouldn't be noticed in a complex with a ligand, which nearly always has only one. In 189 reactions with no outer waters, ωB97M-V/def2-QZVPPD was 2.9 kJ/mol from the main method on average (4.2% of their free energies' mean size). In 189 reactions with no outer waters, ωB97M-V by Psi4 was 0.9 kJ/mol from the main method on average (1.3% of their free energies' mean size).", "runs": "The runs below include those on rival forms, whose warnings needn't apply to the forms that are used."}, "results": [{"model": "with 12 outer waters", "equation": "[Sc(H₂O)₇]³⁺ + F⁻ ⇌ [ScF(H₂O)₅]²⁺ + 2 H₂O", "known_error": "Against 553 binding constants that were measured, or follow from measured constants, ωB97M-V's values with 12 outer waters were 2.5 powers of ten off on average (50% of their mean size), with a mean error of +1.8. The other methods' average misses were: PBE0-D3(BJ) 3.3, r²SCAN-D4 2.9, CCSD(T) 2.5 (on 131). Between like-charged cases that differ only in the ion or the ligand, the 2741 changes were off by 67% of their measured mean size, and 92% of the 1754 of a power of ten or more had the right sign. Within one oxidation state, the 2708 changes were off by 67% of their measured mean size, and 92% of the 1736 of a power of ten or more had the right sign. The check of ωB97M-V, whose marks were 2 powers of ten, 50% and 85%, was missed. For the 270 with a ligand that we class, like this one, as binding by one donor, the mean error was +0.3, with a standard deviation of 1.9. For the 51 with this case's charges, the mean error was +0.3, with a standard deviation of 2.1. For the 7 with this ion, the mean error was +0.7, with a standard deviation of 2.4. For the 44 with this ligand, the mean error was +0.1, with a standard deviation of 1.5.", "scatter": "Independent searches of one solute's outer waters scatter by about 6 kJ/mol, which here is a standard deviation of about 1.4 in the value.", "log₁₀ K of binding": {"ωB97M-V": 5.4, "PBE0-D3(BJ)": 7.9, "r²SCAN-D4": 5.7, "CCSD(T)": 7.4}, "agreement": "The 4 methods agree in sign, and span 2.5, or 46% of ωB97M-V's value. They share the structures and the model of the water, whose errors aren't in that spread."}, {"model": "with no outer waters", "equation": "[Sc(H₂O)₇]³⁺ + F⁻ ⇌ [ScF(H₂O)₅]²⁺ + 2 H₂O", "known_error": "Against 553 binding constants that were measured, or follow from measured constants, ωB97M-V's values with no outer waters were 9.3 powers of ten off on average (185% of their mean size), with a mean error of +9.3. The other methods' average misses were: PBE0-D3(BJ) 10.0, r²SCAN-D4 10.1, LC-ωPBE-D3(BJ) 10.4, CCSD(T) 9.1 (on 188). Between like-charged cases that differ only in the ion or the ligand, the 2741 changes were off by 121% of their measured mean size, and 93% of the 1754 of a power of ten or more had the right sign. Within one oxidation state, the 2708 changes were off by 120% of their measured mean size, and 93% of the 1736 of a power of ten or more had the right sign. The check of ωB97M-V, whose marks were 2 powers of ten, 50% and 85%, was missed. For the 270 with a ligand that we class, like this one, as binding by one donor, the mean error was +6.9, with a standard deviation of 5.1. For the 51 with this case's charges, the mean error was +10.5, with a standard deviation of 5.4. For the 7 with this ion, the mean error was +13.3, with a standard deviation of 3.9. For the 44 with this ligand, the mean error was +14.4, with a standard deviation of 3.7.", "log₁₀ K of binding": {"ωB97M-V": 25.5, "PBE0-D3(BJ)": 26.5, "r²SCAN-D4": 26.4, "LC-ωPBE-D3(BJ)": 26.1, "CCSD(T)": 27.5}, "agreement": "The 5 methods agree in sign, and span 2.0, or 8% of ωB97M-V's value. They share the structures and the model of the water, whose errors aren't in that spread.", "in_another_continuum": {"ωB97M-V in C-PCM": 31.0}}], "free_energy's_parts_kJ_per_mol": {"ωB97M-V energy in a vacuum": -1322.6, "ωB97M-V SMD solvation": 1231.2, "B3LYP-D4 nuclear motion, with spin and symmetry": -54.1, "total with no outer waters": -145.5, "ωB97M-V change to the model with outer waters": 114.6, "total with 12 outer waters": -30.9}, "species": [{"species": "[Sc(H₂O)₇]³⁺", "spin": "singlet", "coordination_number": 7, "shape": "capped octahedral", "bonds_to_the_centre": [{"donor": "H₂O", "B3LYP-D4_lengths_Å": [2.16, 2.173, 2.178, 2.189, 2.195, 2.199, 2.212], "ωB97M-V_bond_orders": [0.38, 0.36, 0.37, 0.35, 0.35, 0.35, 0.33]}], "ωB97M-V_charges_e": {"Sc": 1.55, "H₂O, on average": 0.21}, "most_positive_proton": {"on": "O", "ωB97M-V_charge_e": 0.447, "B3LYP-D4_bond_length_Å": 0.972}, "ωB97M-V_levels_eV": {"highest filled": -12.753, "lowest empty": 0.235}, "ωB97M-V_dipole_D": 4.63, "ωB97M-V_SMD_solvation_energy_kJ_per_mol": -1905.3, "CCSD_T1_diagnostic": 0.0109, "B3LYP-D4_zero_point_energy_kJ_per_mol": 456.4, "symmetry_number": 3, "searched": {"relaxations by the learned potential": 264, "constitutions ranked by DFT": 11, "forms that DFT began to relax": 6}, "other_forms": [{"form": "[Sc(H₂O)₈]³⁺", "spin": "singlet", "shape": "square antiprismatic", "donors": {"H₂O": 8}, "free_energy_above_it_with_no_outer_waters_kJ_per_mol": {"ωB97M-V": 6.5, "PBE0-D3(BJ)": 12.3, "r²SCAN-D4": 4.6, "LC-ωPBE-D3(BJ)": 13.4}}, {"form": "[Sc(H₂O)₆]³⁺", "spin": "singlet", "shape": "octahedral", "donors": {"H₂O": 6}, "free_energy_above_it_with_no_outer_waters_kJ_per_mol": {"ωB97M-V": -2.6, "PBE0-D3(BJ)": -6.2, "r²SCAN-D4": 3.5, "LC-ωPBE-D3(BJ)": -10.1}}], "forms_compared_with_outer_waters": {"about": "Each is from its own search, and as DFT left it. Their free energies are by ωB97M-V and the learned potential's vibrations, and are unsure by about 10 kJ/mol. ", "forms": [{"form": "[Sc(H₂O)₇]³⁺", "spin": "singlet", "shape": "capped trigonal prismatic", "donors": {"H₂O": 7}, "free_energy_kJ_per_mol": 0}, {"form": "[Sc(H₂O)₈]³⁺", "spin": "singlet", "shape": "square antiprismatic", "donors": {"H₂O": 8}, "free_energy_kJ_per_mol": 9}]}, "its_clusters_with_outer_waters": [{"hydrogen_bonds_given_to_the_outer_waters": 12, "hydrogen_bonds_taken_from_them": 1, "ωB97M-V_charge_on_them_e": 0.93, "B3LYP-D4_bonds_to_the_centre_Å": {"H₂O": [2.141, 2.158, 2.164, 2.188, 2.199, 2.228, 2.256]}, "ωB97M-V_chemical_potential_less_that_with_no_outer_waters_kJ_per_mol": -60.4}, {"hydrogen_bonds_given_to_the_outer_waters": 13, "hydrogen_bonds_taken_from_them": 3, "ωB97M-V_charge_on_them_e": 0.87, "B3LYP-D4_bonds_to_the_centre_Å": {"H₂O": [2.143, 2.181, 2.2, 2.211, 2.22, 2.227, 2.238]}, "ωB97M-V_chemical_potential_less_that_with_no_outer_waters_kJ_per_mol": -45.9}]}, {"species": "F⁻", "spin": "singlet", "ωB97M-V_most_negative_donor's_charge_e": -1.0, "ωB97M-V_levels_eV": {"highest filled": -10.196, "lowest empty": 3.901}, "ωB97M-V_dipole_D": 0.0, "ωB97M-V_SMD_solvation_energy_kJ_per_mol": -358.7, "CCSD_T1_diagnostic": 0.0207, "B3LYP-D4_zero_point_energy_kJ_per_mol": 0.0, "symmetry_number": 1, "its_clusters_with_outer_waters": [{"hydrogen_bonds_given_to_the_outer_waters": 0, "hydrogen_bonds_taken_from_them": 5, "ωB97M-V_charge_on_them_e": -0.36, "ωB97M-V_chemical_potential_less_that_with_no_outer_waters_kJ_per_mol": -73.5}, {"hydrogen_bonds_given_to_the_outer_waters": 0, "hydrogen_bonds_taken_from_them": 4, "ωB97M-V_charge_on_them_e": -0.35, "ωB97M-V_chemical_potential_less_that_with_no_outer_waters_kJ_per_mol": -68.4}, {"hydrogen_bonds_given_to_the_outer_waters": 0, "hydrogen_bonds_taken_from_them": 4, "ωB97M-V_charge_on_them_e": -0.33, "ωB97M-V_chemical_potential_less_that_with_no_outer_waters_kJ_per_mol": -70.5}]}, {"species": "[ScF(H₂O)₅]²⁺", "spin": "singlet", "coordination_number": 6, "shape": "octahedral", "opposite_each_other": ["F and H₂O", "H₂O and H₂O", "H₂O and H₂O"], "bonds_to_the_centre": [{"donor": "F", "B3LYP-D4_lengths_Å": [1.888], "ωB97M-V_bond_orders": [0.73]}, {"donor": "H₂O", "B3LYP-D4_lengths_Å": [2.142, 2.143, 2.165, 2.166, 2.192], "ωB97M-V_bond_orders": [0.39, 0.39, 0.36, 0.36, 0.32]}], "ωB97M-V_charges_e": {"Sc": 1.53, "F": -0.57, "H₂O, on average": 0.21}, "most_positive_proton": {"on": "O", "ωB97M-V_charge_e": 0.451, "B3LYP-D4_bond_length_Å": 0.971}, "ωB97M-V_levels_eV": {"highest filled": -12.798, "lowest empty": 0.318}, "ωB97M-V_dipole_D": 12.63, "ωB97M-V_SMD_solvation_energy_kJ_per_mol": -971.2, "CCSD_T1_diagnostic": 0.0137, "B3LYP-D4_zero_point_energy_kJ_per_mol": 318.2, "symmetry_number": 4, "searched": {"relaxations by the learned potential": 264, "constitutions ranked by DFT": 16, "forms that DFT began to relax": 6}, "other_forms": [{"form": "[ScF(H₂O)₆]²⁺", "spin": "singlet", "shape": "pentagonal bipyramidal", "donors": {"F": 1, "H₂O": 6}, "free_energy_above_it_with_no_outer_waters_kJ_per_mol": {"ωB97M-V": 11.0, "PBE0-D3(BJ)": 15.8, "r²SCAN-D4": 7.0, "LC-ωPBE-D3(BJ)": 18.6}}, {"form": "[ScF(H₂O)₇]²⁺", "spin": "singlet", "shape": "dodecahedral", "donors": {"F": 1, "H₂O": 7}, "free_energy_above_it_with_no_outer_waters_kJ_per_mol": {"ωB97M-V": 29.1, "PBE0-D3(BJ)": 39.7, "r²SCAN-D4": 22.6, "LC-ωPBE-D3(BJ)": 44.2}}], "B3LYP-D4_harmonic_wavenumbers_cm⁻¹": "48i 34 72 82 92 94 106 122 129 135 140 144 145 158 172 180 215 270 281 325 339 388 395 408 460 469 495 520 547 584 1552 1559 1560 1570 1571 3739 3741 3743 3746 3754 3815 3817 3823 3826 3837", "B3LYP-D4_atoms_Å": "Sc 0.000 0.000 0.000; F 0.808 1.552 0.711; O -0.715 1.056 -1.722; O 1.730 -0.652 -1.128; O 0.637 -1.196 1.659; O -0.929 -1.806 -0.824; O -1.916 0.286 0.967; H -1.327 0.696 -2.385; H -0.707 2.022 -1.824; H 2.228 -1.447 -0.875; H 1.748 -0.609 -2.099; H 1.083 -0.866 2.456; H 0.419 -2.131 1.807; H -1.829 -2.123 -0.645; H -0.506 -2.447 -1.418; H -2.717 0.508 0.464; H -2.197 -0.274 1.710", "forms_compared_with_outer_waters": {"about": "Each is from its own search, and as DFT left it. Their free energies are by ωB97M-V and the learned potential's vibrations, and are unsure by about 10 kJ/mol. ", "forms": [{"form": "[ScF(H₂O)₅]²⁺", "spin": "singlet", "shape": "octahedral", "donors": {"F": 1, "H₂O": 5}, "free_energy_kJ_per_mol": 0}, {"form": "[ScF(H₂O)₆]²⁺", "spin": "singlet", "shape": "pentagonal bipyramidal", "donors": {"F": 1, "H₂O": 6}, "free_energy_kJ_per_mol": 3}]}, "its_clusters_with_outer_waters": [{"hydrogen_bonds_given_to_the_outer_waters": 9, "hydrogen_bonds_taken_from_them": 1, "ωB97M-V_charge_on_them_e": 0.75, "B3LYP-D4_bonds_to_the_centre_Å": {"F": [1.911], "H₂O": [2.139, 2.143, 2.146, 2.147, 2.271]}, "ωB97M-V_chemical_potential_less_that_with_no_outer_waters_kJ_per_mol": -27.5}], "the_first_cluster's_B3LYP-D4_atoms_Å": "Sc 0.000 0.000 0.000; F 0.366 1.852 -0.293; O -0.814 -0.146 -1.977; O 2.057 -0.454 -0.409; O 0.412 -0.216 2.096; O -0.284 -2.253 -0.004; O -2.014 0.280 0.666; H -1.209 -0.994 -2.277; H -0.354 0.298 -2.749; H 2.499 -1.274 -0.056; H 2.353 -0.377 -1.355; H -0.389 -0.401 2.651; H 1.128 -0.844 2.414; H -0.739 -2.581 -0.825; H 0.537 -2.767 0.071; H -2.817 0.124 0.089; H -2.231 -0.006 1.589; O -4.157 -0.200 -0.811; H -3.981 -0.003 -1.744; H -4.182 -1.185 -0.756; O 1.319 -2.850 -3.196; H 1.276 -3.294 -4.058; H 0.415 -2.534 -3.031; O -2.019 -0.753 3.139; H -2.222 -1.677 2.871; H -2.478 -0.571 3.993; O 1.986 -4.491 -1.063; H 1.696 -3.965 -1.845; H 1.186 -4.929 -0.733; O 2.679 -0.473 -3.026; H 2.318 -1.377 -3.195; H 3.600 -0.482 -3.327; O -3.931 -2.908 -0.491; H -3.462 -3.073 0.365; H -4.651 -3.554 -0.543; O 2.284 -1.891 2.932; H 1.897 -2.625 3.434; H 2.645 -2.297 2.107; O -1.804 -2.714 -2.168; H -1.742 -3.432 -2.816; H -2.653 -2.855 -1.677; O 0.581 1.073 -3.859; H 1.428 0.590 -3.705; H 0.342 0.889 -4.780; O -3.245 -0.134 5.513; H -2.863 -0.589 6.280; H -4.190 -0.356 5.546; O -2.314 -3.110 1.728; H -1.508 -2.888 1.207; H -2.153 -3.993 2.095; O 3.215 -2.696 0.510; H 2.801 -3.424 -0.027; H 4.174 -2.776 0.390"}], "run_times": ["a search by a learned potential (OrbMol-v2, with a cheap continuum), with single points by B3LYP-D4 in C-PCM water in PySCF, 3 runs (3 to 28 atoms): 18 to 490 s each on 8 vCPUs (AMD EPYC).", "relaxation of the likeliest forms by B3LYP-D4 in C-PCM water, in PySCF, 2 runs (23 to 28 atoms): 614 to 648 s each on 8 vCPUs (AMD EPYC).", "a search by a learned potential (OrbMol-v2, with a cheap continuum), with single points and forces by B3LYP-D4 in C-PCM water in PySCF, 2 runs (23 to 28 atoms): 224 to 324 s each on 8 vCPUs (AMD EPYC).", "relaxation of the likeliest forms by B3LYP-D4 in C-PCM water, in PySCF (3 atoms): 17 s on 4 vCPUs (AMD EPYC).", "vibrations by B3LYP-D4 in C-PCM water, in PySCF (3 atoms): 5 s on 4 vCPUs (AMD EPYC).", "def2-TZVPD single points in PySCF, in four functionals in SMD water, and in ωB97M-V also in C-PCM and a vacuum, 10 runs (1 to 25 atoms): 8 to 797 s each on 4 vCPUs (AMD EPYC, Intel Xeon).", "vibrations by B3LYP-D4 in C-PCM water, in PySCF, 6 runs (17 to 25 atoms): 189 to 595 s each on 16 vCPUs (AMD EPYC, Intel Xeon).", "a search of outer waters by a learned potential (OrbMol-v2, with a cheap continuum), 11 runs (37 to 61 atoms): 409 to 1,293 s each on 32 vCPUs (AMD EPYC, Intel Xeon).", "relaxation with outer waters by B3LYP-D4 in C-PCM water, in PySCF, 11 runs (37 to 61 atoms): 219 to 1,363 s each on 16 vCPUs (AMD EPYC, Intel Xeon).", "def2-TZVPD single points in PySCF, in three functionals in SMD water, 6 runs (58 to 61 atoms): 613 to 1,239 s each on 32 vCPUs (AMD EPYC, Intel Xeon).", "vibrations with outer waters by B3LYP-D4 in C-PCM water, in PySCF, 9 runs (37 to 58 atoms): 590 to 2,976 s each on 32 vCPUs (AMD EPYC, Intel Xeon).", "single point by B3LYP-D4 in C-PCM water, in PySCF (1 atoms): 10 s on 4 vCPUs (AMD EPYC).", "def2-TZVPD single points in PySCF, in three functionals in SMD water, 3 runs (37 atoms): 510 to 528 s each on 8 vCPUs (AMD EPYC).", "a search for forms with more bound waters by a learned potential (OrbMol-v2, with a cheap continuum), with single points by B3LYP-D4 in C-PCM water in PySCF (23 atoms): 70 s on 8 vCPUs (AMD EPYC).", "def2-TZVPD single points in PySCF, in three functionals in SMD water, 2 runs (53 to 56 atoms): 1,104 to 1,269 s each on 16 vCPUs (AMD EPYC, Intel Xeon)."]}